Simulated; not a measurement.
{"formula": "NaNiZr2F11", "space_group": "C2/m", "property": "dielectric response", "method": {"name": "r²SCAN+U (U = 2.4 eV on Ni) finite displacements for the vibrations and the Born charges, by forces and Berry phases, and HSE06 perturbation theory for the electronic permittivity, at 0 K, in its magnetic order and averaged over that order's domains", "program": "dft", "known_error": "In our tests of this method on magnetic insulators in which HSE06 gave a value, most of them with a U, the electronic permittivity was typically 5% from the measured one (12 crystals, whose mean errors reached 10%), and the static one typically 7% (15, many measured at room temperature, whose mean errors reached 21%)."}, "notes": ["Perturbation theory here doesn't take r²SCAN with spin, so the electronic permittivity is HSE06's, on the same structure.", "The indices and the reflectance, at normal incidence, hold well below the gap and above the vibrations, and the polarisability is by Clausius and Mossotti's relation. A single permittivity is a mean over directions, and the single index and the reflectance follow from the mean electronic permittivity. The principal indices are listed lowest first, and the birefringence is their spread.", "Tensors have x along a and y in the plane of a and b, and a Born tensor is that of the atom at its site's listed position, with a row for each direction of the field. An element's sites are numbered in the structure's order.", "The listed frequencies are harmonic, at Γ and transverse, with each degenerate set given once, and a negative one is imaginary. Stability away from Γ wasn't calculated.", "The remaining notes are on the crystal's structure and ground state.", "In our tests on five chlorides and bromides, the gap in r²SCAN with a U was up to 1.5 eV too narrow. We have tested no fluoride, whose gap may be several eV too narrow.", "r²SCAN+U can choose the wrong magnetic order, or give one to a crystal that really has none."], "caution": "Some of these results are doubtful; see the notes after them.", "values": {"static_permittivity": null, "electronic_permittivity": 2.16, "ionic_permittivity": null, "refractive_index": 1.47, "principal_refractive_indices": [1.465, 1.47, 1.478], "birefringence": 0.013, "reflectance_below_the_gap": 0.036, "electronic_polarisability_Å3_per_formula_unit": 14.1, "static_permittivity_tensor": null, "electronic_permittivity_tensor": [[2.15, 0, -0.01], [0, 2.16, 0], [-0.01, 0, 2.18]], "born_charges_e": [{"site": "Na", "mean": 1.17, "tensor": [[1.2, 0, 0.04], [0, 1.23, 0], [0.07, 0, 1.07]]}, {"site": "Ni", "mean": 2.39, "tensor": [[2.4, 0, 0.14], [0, 2.52, 0], [0.04, 0, 2.24]]}, {"site": "Zr", "mean": 4.65, "tensor": [[4.61, 0, -0.24], [0, 4.38, 0], [-0.2, 0, 4.97]]}, {"site": "F1", "mean": -1.28, "tensor": [[-1.0, 0, 0.93], [0, -0.61, 0], [0.94, 0, -2.23]]}, {"site": "F2", "mean": -1.16, "tensor": [[-0.8, 0, 0.53], [0, -0.92, 0], [0.53, 0, -1.76]]}, {"site": "F3", "mean": -1.2, "tensor": [[-2.04, 0, -0.68], [0, -0.62, 0], [-0.67, 0, -0.96]]}, {"site": "F4", "mean": -1.09, "tensor": [[-1.68, 0, -0.5], [0, -0.64, 0], [-0.52, 0, -0.95]]}, {"site": "F5", "mean": -1.17, "tensor": [[-0.7, -0.24, 0.17], [-0.26, -1.88, 0.54], [0.17, 0.47, -0.92]]}], "infrared_active_frequencies_cm-1": [-66, 16, 104, 114, 121, 148, 156, 199, 209, 219, 223, 228, 248, 292, 304, 308, 361, 405, 405, 438, 472, 515, 556, 636], "permittivity_that_each_adds": null, "other_optical_frequencies_cm-1": [12, 81, 85, 138, 141, 180, 185, 223, 234, 251, 273, 338, 381, 439, 457, 521, 588, 613], "highest_polar_longitudinal_frequency_cm-1": 684}, "structure": {"cell": {"a": 9.087, "b": 6.686, "c": 7.756, "beta": 116.34}, "sites": [["Na", "2a", 0, 0, 0], ["Ni", "2c", 0, 0, 0.5], ["Zr", "4i", 0.4926, 0, 0.7631], ["F", "2d", 0, 0.5, 0.5], ["F", "4g", 0, 0.3271, 0], ["F", "4i", 0.2443, 0, 0.6497], ["F", "4i", 0.2677, 0, 0.1076], ["F", "8j", 0.0174, 0.203, 0.3145]], "relaxed_in": "r²SCAN+U (U = 2.4 eV on Ni)", "starting_structure": "a measured one from the Crystallography Open Database"}, "ground_state": {"method": "r²SCAN+U", "program": "dft", "energy_above_hull_meV_per_atom": 8, "magnetic_order": "antiferromagnetic"}, "notes_on_the_results": {"notes": ["The static permittivity is too unsure to count as a result. A vibration at Γ is imaginary, at 66i cm⁻¹, so in r²SCAN+U the crystal would distort, unless zero-point motion or heat holds it. The ions' response holds only at a minimum. Moving the atoms along the vibration at 66i cm⁻¹ would lower the space group to Cm. From the electrons and the real vibrations alone, the static permittivity would be 6.66 along b, and from 4.67 to 33.7 in the plane of a and c, with a mean of 15.0. That leaves out a polar vibration that came out imaginary or at zero, so a real crystal's value may be far higher for a field along that vibration's dipole.", "The lowest optical vibration's kinetic energy is 87% Na, and the highest one's 96% F.", "The structure's symmetry forbids piezoelectricity.", "For comparison, the crystal was relaxed again and calculated wholly in PBEsol, with a U of 6.2 eV on Ni. Its volume there is 0.2% larger. Its gap on the k-mesh is then 5.77 eV. That gives a mean electronic permittivity of 2.35 and no firm static one, with the lowest vibration at 56i cm⁻¹. That relaxation, and any run in PBEsol with phonons or Berry phases, count in this record's times, but not in its values."]}, "run_times": {"this_property": ["r²SCAN+U finite-difference Γ-point phonons with their ground state (30 atoms, 24 k-points, spin-polarised): 16 min on 16 vCPUs (AMD EPYC).", "r²SCAN+U single point with Berry-phase polarisation, 46 runs (30 atoms, 24 k-points, spin-polarised): 14 to 40 s each on 16 vCPUs, summing to 19 min.", "HSE06 single point (30 atoms, 8 k-points, spin-polarised): 46 s on 16 vCPUs (AMD EPYC).", "HSE06 DFPT permittivity and Born charges with their ground state (30 atoms, 8 k-points, further k-points of its own for the field's response, spin-polarised): 4.7 min on 32 vCPUs (AMD EPYC).", "PBEsol+U single point, 2 runs (30 atoms, spin-polarised): 11 s (24 k-points) and 20 s (105 k-points) on 16 vCPUs (AMD EPYC).", "PBEsol+U relaxation (30 atoms, 24 k-points, spin-polarised, 6 steps): 14 s on 16 vCPUs (AMD EPYC).", "PBEsol+U single point with band energies, 2 runs (30 atoms, 105 k-points, spin-polarised): 51 s (bands at 108 k-points) and 63 s (bands at 89 k-points) on 16 vCPUs (AMD EPYC).", "PBEsol+U DFPT Γ-point phonons, permittivity and Born charges with their ground state (30 atoms, 24 k-points, further k-points of its own for the field's response, spin-polarised): 2.1 min on 16 vCPUs (AMD EPYC).", "Together these used 13 vCPU-hours."]}}